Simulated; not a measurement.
{"formula": "TlBaBiBr6", "space_group": "P-31c", "property": "relaxed structure and formation energy", "method": {"name": "r²SCAN+rVV10", "program": "dft"}, "notes": ["A learned potential took the relaxation's first steps, and DFT finished it. No distortion of lower symmetry was looked for, except any that an order of spins or orbitals brings, so the crystal may be unstable against one.", "The values with spin–orbit coupling rest on a further run, with no atom moved. All the others leave it out. In our tests on four compounds of Pb, formation energies lay 0.12 eV per atom below measured enthalpies on average without the coupling, and 0.03 below with it.", "The hull is built from a list of measured and predicted phases of these elements, in the same method. Most of those were relaxed by a learned potential and then loosely by DFT, which in a few left the potential's cell as it was.", "Without spin–orbit coupling, which lowers free atoms of Tl, Pb, Bi and Po, the cohesive energy is too high.", "Our list of phases has no other structure of this formula, so none was compared.", "Without spin–orbit coupling, the gap in r²SCAN+rVV10 of a compound of Pb, Bi or Po can be far wider than the real one, as it is in PbTe and Bi₂Te₃.", "With spin–orbit coupling a gap in r²SCAN+rVV10 is usually too narrow, so it needn't be nearer the real one than the gap without."], "structure": {"cell": {"a": 7.929, "c": 13.046}, "sites": [["Tl", "2b", 0, 0, 0], ["Ba", "2c", "1/3", "2/3", 0.25], ["Bi", "2d", "2/3", "1/3", 0.25], ["Br", "12i", 0.0336, 0.3744, 0.6237]], "relaxed_in": "r²SCAN+rVV10", "before_relaxation": {"source": "a calculated one from the Alexandria database", "space_group": "P-31c", "cell": {"a": 8.01, "c": 13.969}, "sites": [["Tl", "2b", 0, 0, 0], ["Ba", "2c", "1/3", "2/3", 0.25], ["Bi", "2d", "2/3", "1/3", 0.25], ["Br", "12i", 0.0342, 0.3748, 0.6302]]}}, "values": {"formation_energy_eV_per_atom": -1.37, "energy_above_hull_meV_per_atom": 74, "cohesive_energy_eV_per_atom": 3.15, "band_gap_eV": 3.2, "gap_is_direct": true, "least_direct_gap_eV": 3.2, "density_g_per_cm3": 4.82, "volume_Å3_per_atom": 39.46, "magnetic_order": "none", "formation_energy_with_spin_orbit_eV_per_atom": -1.307, "band_gap_with_spin_orbit_eV": 2.05, "least_direct_gap_with_spin_orbit_eV": 2.05, "dimensions_of_bonding": 3, "is_polar": false, "nearest_neighbours_Å": {"Bi–Br": 2.87, "Ba–Br": 3.22, "Tl–Br": 3.27}, "neighbours": {"Tl": "6 Br at 3.27 Å [TlBr₆ octahedron, angles 82 to 98°]", "Ba": "6 Br at 3.22 Å [BaBr₆ octahedron, angles 77 to 96°]", "Bi": "6 Br at 2.87 Å [BiBr₆ octahedron]", "Br": "1 Bi at 2.87 Å, 1 Ba at 3.22 Å and 1 Tl at 3.27 Å"}, "lowest_mixture_of_other_formulas": [{"formula": "Tl2BiBr5", "space_group": "Pnma", "share_of_atoms": 0.444, "formation_energy_eV_per_atom": -0.925, "structure_is_by_analogy": true}, {"formula": "BaBr2", "space_group": "Pnma", "share_of_atoms": 0.333, "formation_energy_eV_per_atom": -2.556, "structure_is_from": "the Materials Project"}, {"formula": "BiBr3", "space_group": "C2/m", "share_of_atoms": 0.222, "formation_energy_eV_per_atom": -0.814, "structure_is_from": "the Materials Project"}], "energy_above_that_mixture_meV_per_atom": 74}, "notes_on_the_results": {"notes": ["Through its 6 Br, Tl shares corners with 6 Ba and 6 Bi. Through its 6 Br, Ba shares edges with 3 Bi, and corners with 6 Tl. Through its 6 Br, Bi shares edges with 3 Ba, and corners with 6 Tl.", "The formation energy is relative to hcp Tl, bcc Ba, rhombohedral Bi and solid Br₂.", "No moments survive from a start with parallel spins.", "The band gap is direct, at Γ."], "on_the_method": {"known_error": "On compounds with a large volume per atom in our tests, it missed measured formation enthalpies by 0.06 eV per atom and volumes by 1.7% on average. Its competing phases and elements may have used any of our builds. Put on one zero, their energies agreed within 0.13 meV per atom in nine of ten, but about one magnetic run in fifty ended in another state."}}, "run_times": {"relaxation_and_ground_state": ["The learned potential PET-MAD, first guess at the structure, which DFT may not use (18 atoms): 10 s on 4 vCPUs (Intel Xeon).", "r²SCAN+rVV10 single point, 2 runs (18 atoms): 12 s (12 k-points) and 35 s (18 k-points, spin-polarised) on 4 vCPUs (Intel Xeon).", "r²SCAN+rVV10 relaxation, 2 runs (18 atoms): 20 s (18 k-points, 7 steps) and 23 s (75 k-points, 2 steps) on 16 vCPUs (Intel Xeon).", "r²SCAN+rVV10 single point with band energies (18 atoms, 18 k-points, bands at 32 k-points): 21 s on 16 vCPUs (Intel Xeon).", "r²SCAN+rVV10 single point with band energies (18 atoms, 18 k-points, bands at 3 k-points): 17 s on 4 vCPUs (Intel Xeon).", "r²SCAN+rVV10+SOC single point with band energies, 2 runs (18 atoms, 12 k-points): 28 s (with a search for the band edges over many further k-points) and 32 s (bands at 8 k-points) on 16 vCPUs (Intel Xeon).", "Together these used 38 vCPU-minutes."]}}